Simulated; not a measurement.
{"formula": "CaAlNpO6", "space_group": "P-31c", "property": "refractive index and optical absorption", "method": {"name": "r²SCAN by independent particles, moved to HSE06's gap, without excitons, local fields, phonons or spin–orbit coupling", "program": "dft", "known_error": "In our tests on 54 crystals with direct gaps over 1.2 eV, it missed the refractive index measured below the gap by 3% on average, while Abbe numbers were about a quarter too high, and absorption near the edge was often only half the measured."}, "notes": ["The onsets share the error of HSE06's gap. In our three tests on gaps that end in an empty f level, HSE06 without spin–orbit coupling lay 0 to 1.1 eV above the measured optical gap.", "The remaining notes are on the crystal's structure and ground state.", "Where empty 5f levels set the gap, that in r²SCAN can be far narrower than a hybrid functional's, and we haven't tested it against measurement.", "With spin–orbit coupling a gap in r²SCAN is usually too narrow, so it needn't be nearer the real one than the gap without."], "caution": "Some of these results are doubtful; see the notes after them.", "values": {"refractive_index_at_long_wavelengths": 2.07, "electronic_permittivity": 4.3, "refractive_index_at_589_nm": 2.16, "refractive_index_at_589_nm_by_polarisation": {"across c": 2.22, "along c": 2.03}, "birefringence_at_long_wavelengths": 0.175, "birefringence_at_589_nm": 0.197, "abbe_number": 15, "onset_of_direct_absorption_at_1_per_μm_eV": 3.01, "onset_above_band_gap_eV": 0.15, "onset_of_direct_absorption_at_10_per_μm_eV": 3.91, "direct_absorption_at_589_nm_per_μm": 0, "efficiency_of_an_ideal_solar_cell_0.5_μm_thick_by_direct_absorption_percent": 4.0}, "structure": {"cell": {"a": 5.202, "c": 9.952}, "sites": [["Ca", "2b", 0, 0, 0], ["Al", "2c", "1/3", "2/3", 0.25], ["Np", "2d", "2/3", "1/3", 0.25], ["O", "12i", 0.0146, 0.3721, 0.1446]], "relaxed_in": "r²SCAN", "starting_structure": "a calculated one from the Alexandria database"}, "ground_state": {"method": "r²SCAN", "program": "dft", "energy_above_hull_meV_per_atom": 115, "magnetic_order": "none"}, "notes_on_the_results": {"notes": ["Every transition is moved up by 1.64 eV, which makes the least direct gap 2.86 eV, as in HSE06. That is also its band gap.", "The transition across r²SCAN's least direct gap, at Γ, is forbidden or nearly so: its Kane energy 2|p|²/m is under 0.01 eV. No transition at that point up to 3.0 eV higher has a mean Kane energy of 1 eV.", "The polarisations' onsets lie close together: their spread, from where one reaches 1 per μm to where all do, is 0.01 eV.", "Up to 10 eV, the mean ε₂, smoothed by 0.1 eV, has 5 peaks, of which the lowest in energy and the most prominent are 0.73 at 3.2 eV, 3.1 at 4.1 eV, 5.0 at 4.8 eV and 6.0 at 7.2 eV.", "Sunlight (AM1.5G) offers 2.7 mA/cm² above the band gap of 2.86 eV, of which a film 500 nm thick on a mirror, with no reflection at its front, absorbs 1.7. With only the radiative loss of a perfect absorber with that gap, a film's efficiency would be 4.0%. That is as uncertain as the absorption near the edge.", "The shift exceeds the gap that it corrects, so the strength of the absorption near the edge is uncertain. With an empty 5f shell, the real absorption can begin far under HSE06's gap. UO₃'s begins about 1 eV under it (Wei et al., Chem. Sci. 16, 6744, 2025), and uranyl salts absorb from 2.5 eV (Skrodzki et al., Sci. Rep. 8, 11629, 2018), though our HSE06 gives UO₂F₂ a gap of 5.0 eV. If p, d or f levels of Np form a band edge, spin–orbit coupling mixes them, which can brighten a weak or forbidden transition, though not one that parity forbids. r²SCAN misplaces the f levels of Np, so the transitions from or to them are unreliable.", "Spin–orbit coupling, which is left out, narrows the least direct gap by 0.26 eV, and may move the onsets by as much. The Abbe number would be lower, with the edge so near to blue light."]}, "run_times": {"this_property": ["HSE06 single point with band energies (18 atoms, 75 k-points, bands at 5 k-points): 2.0 min on 16 vCPUs (Intel Xeon).", "r²SCAN single point with independent-particle optics, 2 runs (18 atoms, 75 k-points): 27 s (1 k-point for the optics, 58 empty bands) and 4.0 min (86 empty bands, k·p interpolation between the k-points) on 4 vCPUs (Intel Xeon).", "Together these used 51 vCPU-minutes."]}}